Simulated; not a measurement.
{"formula": "RbNaBeBr4", "space_group": "P2_1/m", "property": "band gap", "method": {"name": "HSE06, without phonons or spin–orbit coupling, but for the values that name the coupling", "program": "dft"}, "values": {"band_gap_eV": 5.56, "gap_type": "direct", "valence_top_at": "Γ", "conduction_bottom_at": "Γ", "least_direct_gap_eV": 5.56, "band_gap_with_spin_orbit_eV": 5.49}, "structure": {"cell": {"a": 6.629, "b": 7.158, "c": 9.029, "beta": 109.28}, "sites": [["Rb", "2e", 0.2305, 0.25, 0.43], ["Na", "2e", 0.2765, 0.25, 0.95], ["Be", "2e", 0.7033, 0.25, 0.8159], ["Br", "2e", 0.8855, 0.25, 0.651], ["Br", "2e", 0.9118, 0.25, 0.0577], ["Br", "4f", 0.5076, 0.505, 0.2275]], "relaxed_in": "r²SCAN+rVV10", "starting_structure": "a calculated one from the Alexandria database"}, "ground_state": {"method": "r²SCAN+rVV10", "program": "dft", "energy_above_hull_meV_per_atom": 6, "band_gap_eV": 5.01, "magnetic_order": "none"}, "notes_on_the_results": {"notes": ["The gap with spin–orbit coupling is HSE06's, less the 0.07 eV that the coupling takes from the gap in r²SCAN on this structure."], "on_the_method": {"known_error": "In our tests on ten ionic halides to which it gave 4 to 6 eV, HSE06 was 1.1 to 2.6 eV narrower than the measured band gap."}}, "run_times": {"this_property": ["HSE06 single point with band energies (14 atoms, 18 k-points, bands at 6 k-points): 9 s on 16 vCPUs (AMD EPYC).", "r²SCAN single point, 2 runs (14 atoms): 10 s (24 k-points) and 21 s (96 k-points) on 4 vCPUs (Intel Xeon).", "r²SCAN single point with band energies (14 atoms, 24 k-points, bands at 84 k-points): 12 s on 16 vCPUs (Intel Xeon).", "r²SCAN single point with band energies (14 atoms, 24 k-points, bands at 5 k-points): 8 s on 4 vCPUs (Intel Xeon).", "r²SCAN+SOC single point with band energies (14 atoms, 24 k-points, with a search for the band edges over many further k-points): 18 s on 16 vCPUs (Intel Xeon).", "Together these used 13 vCPU-minutes.", "Of these, the runs added for a study of the band edges with spin–orbit coupling (methods run: r²SCAN, r²SCAN+SOC) used 11 vCPU-minutes.", "A calculation may also rest on runs that weren't added for it."]}}